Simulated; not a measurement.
{"formula": "BiIrO4", "space_group": "P2_1/c", "property": "surface energy and work function", "of": {"face": "(1 0 0)", "termination": "O, with Bi at 0.39 Å beneath it as cut"}, "method": {"name": "r²SCAN on a slab", "program": "dft", "known_error": "In our r²SCAN tests on four faces of Fe and Ni, work functions were 0.25 to 1.0 eV too low, and Fe's mean surface energy matched measurement; other magnets' are untested."}, "notes": ["The slab was started in the crystal's magnetic order, and no other was tried at the face.", "The surface stress is rough: in our test on one face of a metal, it went from 0.8 to 1.9 N/m with the mesh and the thickness.", "The moments are sizes, for each element's outermost atoms, however deep those lie. Each is within a sphere whose radius is about 0.4 of its atom's shortest bond, so a change in that bond at the face changes the value by that alone.", "The cut breaks 9.8 Bi–O (2.33 Å) bonds per nm², for the two new faces together.", "The slab is bare and stoichiometric. A learned potential (PET-OMat) chose its cut and starting positions, from which r²SCAN relaxed it. A reconstruction may have been missed, and no other thickness was tried.", "The values leave out spin–orbit coupling.", "The remaining notes are on the crystal's structure and ground state.", "Without a U, r²SCAN can turn an insulating oxide or halide with moments into a metal.", "The magnetic orders were compared without spin–orbit coupling, which is strong on Ir, and can change which is lowest.", "r²SCAN can give a metal moments that are too large, or that the real one lacks, and can choose the wrong order."], "caution": "The crystal's structure or ground state is in some doubt; see the notes after the results.", "values": {"surface_energy_J_per_m2": 0.49, "work_function_eV": 4.92, "tensile_surface_stress_averaged_over_directions_N_per_m": 1.4, "outer_atoms_move_out_from_slab_middle_A": {"O": -0.03}, "moment_within_spheres_of_topmost_atoms_μB": {"Ir": 0.61}, "their_moment_within_spheres_in_the_crystal_μB": {"Ir": 0.39}}, "structure": {"cell": {"a": 7.541, "b": 5.465, "c": 7.455, "beta": 99.46}, "sites": [["Bi", "4e", 0.1668, 0.2228, 0.3864], ["Ir", "4e", 0.3383, 0.7321, 0.2013], ["O", "4e", 0.1145, 0.5384, 0.1836], ["O", "4e", 0.1897, 0.0113, 0.1268], ["O", "4e", 0.3381, 0.633, 0.9483], ["O", "4e", 0.4367, 0.092, 0.7993]], "relaxed_in": "r²SCAN", "starting_structure": "a calculated one from the Alexandria database", "slab": {"atoms": 48, "thickness_A": 14.9, "surface_cell": {"a": 5.47, "b": 7.45, "gamma": 90.0}}}, "ground_state": {"method": "r²SCAN", "program": "dft", "energy_above_hull_meV_per_atom": 28, "magnetic_order": "antiferromagnetic", "kind_of_order_is_decided_in_this_method": false}, "notes_on_the_results": {"notes": ["The remaining notes are on the crystal's structure and ground state.", "The magnetic order is undecided, since the lowest states are too close to rank with confidence.", "Spin–orbit coupling takes the ground state's largest spin moment from 0.40 to 0.19 μB."]}, "run_times": {"this_property": ["The learned potential PET-OMat, first guess at the structure, which DFT may not use (24 atoms): 9 s on 4 vCPUs (AMD EPYC).", "The learned potential PET-OMat, screening and relaxations of candidate slabs, 4 runs: from 2.2 min (at most 96 atoms, 1 face) to 10 min (at most 96 atoms, 14 faces) on 16 vCPUs (AMD EPYC), summing to 20 min.", "r²SCAN relaxation in a fixed cell, 4 runs (48 atoms, spin-polarised, cell with vacuum): from 1.8 min (35 k-points, 5 steps) to 4.6 min (28 k-points, 9 steps) on 16 vCPUs (AMD EPYC), summing to 15 min.", "r²SCAN single point, 7 runs (spin-polarised): from 2.5 min (48 atoms, 60 k-points, cell with vacuum) to 4.3 min (48 atoms, 80 k-points, cell with vacuum) on 16 vCPUs (AMD EPYC), summing to 23 min.", "Together these used 15 vCPU-hours.", "These runs were for 4 cuts of its faces together."]}}